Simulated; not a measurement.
{"formula": "BaCa6O(PO4)4", "space_group": "R-3m", "property": "surface energy and band edges", "of": {"face": "(1 1 -2 6)", "termination": "half a plane of O, with Ca at 0.14 Å, O at 0.24 Å, half a plane of O at 0.96 Å and O at 1.06 Å beneath it as cut"}, "method": {"name": "r²SCAN on a slab, with HSE06 for the band edges that are marked so", "program": "dft", "known_error": "In our tests on ten faces, ionisation energies were on average 0.4 eV off in HSE06 and 0.8 in r²SCAN, and up to 1.1 and 1.7 too low (MgO), and seven faces' affinities 0.3 and 0.4 eV off on average, and up to 0.9 and 1.2; the surface energy is untested."}, "notes": ["The band edges are the crystal's own, and leave out the face's states in the gap.", "The cut isn't flat, but goes round some atoms.", "The slab is bare and stoichiometric. A learned potential (PET-OMat) chose its cut and starting positions, from which r²SCAN relaxed it, with its middle held. A reconstruction may have been missed.", "The remaining notes are on the crystal's structure and ground state.", "A measured crystal that otherwise matches it is reported with a distortion to a lower symmetry, which the calculated one lacks.", "The gap in r²SCAN is typically 20 to 30% too narrow, by our tests."], "caution": "Some of these results are doubtful; see the notes after them.", "values": {"surface_energy_J_per_m2": 0.89, "ionisation_energy_eV": 6.21, "electron_affinity_eV": 1.22, "ionisation_energy_hse06_eV": 6.99, "electron_affinity_hse06_eV": 0.93, "gap_at_face_eV": 4.44, "filled_surface_states_above_valence_top_eV": 0.13, "empty_surface_states_below_conduction_bottom_eV": 0.42, "tensile_surface_stress_averaged_over_directions_N_per_m": 0.4, "outer_atoms_move_out_from_slab_middle_A": {"O": -0.22}}, "structure": {"cell": {"a": 7.094, "c": 25.054}, "sites": [["Ba", "3a", 0, 0, 0], ["Ca", "18h", 0.1553, 0.8447, 0.4361], ["P", "6c", 0, 0, 0.1334], ["P", "6c", 0, 0, 0.317], ["O", "3b", 0, 0, 0.5], ["O", "6c", 0, 0, 0.1951], ["O", "6c", 0, 0, 0.3792], ["O", "18h", 0.1174, 0.8826, 0.7048], ["O", "18h", 0.1187, 0.8813, 0.1146]], "relaxed_in": "r²SCAN", "starting_structure": "a measured one from the Crystallography Open Database", "slab": {"atoms": 168, "thickness_A": 16.2, "surface_cell": {"a": 11.7, "b": 12.29, "gamma": 69.5}}}, "ground_state": {"method": "r²SCAN", "program": "dft", "energy_above_hull_meV_per_atom": 0, "magnetic_order": "none"}, "notes_on_the_results": {"notes": ["Relaxing moves O atoms by up to 1.9 Å, so the values are of a face that has rearranged, and may no longer end as it was cut.", "The cut breaks 16.3 Ca–O (2.36 to 2.52 Å) and 7.4 Ba–O (2.82 to 3.22 Å) bonds per nm², besides 3.0 Ca–O (2.99 Å) contacts, for the two new faces together.", "The remaining notes are on the crystal's structure and ground state.", "The crystal's relaxation began in space group C2/m with 28 atoms in the primitive cell, and ended within 0.03 Å of the higher symmetry of space group R-3m."]}, "run_times": {"this_property": ["The learned potential PET-OMat, first guess at the structure, which DFT may not use (28 atoms): 9 s on 4 vCPUs (AMD EPYC).", "The learned potential PET-OMat, screening and relaxations of candidate slabs, 5 runs: from 3.6 min (at most 128 atoms, 1 face) to 27 min (at most 128 atoms, 12 faces) on 16 vCPUs, summing to 55 min.", "r²SCAN relaxation in a fixed cell, 8 runs (cell with vacuum): from 36 s (56 atoms, 6 k-points, 6 steps) to 2.6 min (168 atoms, 4 k-points, 7 steps) on 16 vCPUs (AMD EPYC), summing to 11 min.", "r²SCAN single point, 17 runs: from 15 s (56 atoms, 30 k-points) to 4.1 min (84 atoms, 48 k-points, cell with vacuum) on 16 vCPUs (AMD EPYC), summing to 17 min.", "r²SCAN single point, 4 runs (28 atoms): from 17 s (36 k-points) to 24 s (42 k-points) on 4 vCPUs (AMD EPYC), summing to 86 s.", "r²SCAN single point with band energies, 4 runs (cell with vacuum): from 1.7 min (84 atoms, 9 k-points, bands at 17 k-points) to 6.5 min (168 atoms, 6 k-points, bands at 14 k-points) on 16 vCPUs (AMD EPYC), summing to 14 min.", "r²SCAN single point with band energies, 2 runs (28 atoms, bands at 1 k-point): 10 s (16 k-points) and 11 s (3×3×3 k-mesh) on 4 vCPUs (AMD EPYC).", "HSE06 single point with band energies (28 atoms, 16 k-points, bands at 1 k-point): 27 s on 16 vCPUs (AMD EPYC).", "HSE06 single point, 4 runs (cell with vacuum): from 59 s (56 atoms, 4 k-points) to 2.5 min (84 atoms, 4 k-points) on 16 vCPUs (AMD EPYC), summing to 7.6 min.", "Together these used 28 vCPU-hours.", "These runs were for 5 cuts of its faces together."]}}